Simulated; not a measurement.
{"material": "amorphous SiO₂/largely crystalline HfO₂ with an oxide layer of 50% Ga and 50% In", "family": "dipole layers between amorphous silica and largely crystalline hafnia", "design": {"dopant": "Ga", "codopant": "In", "share": 50}, "added_cations_1e14_per_cm2": {"Ga": 3.63, "In": 3.63}, "method": "Learned potentials made this structure. NEP89 quenched the two films, and PET-MAD relaxed them, and then, with every mass set to 25 u, melted the middle of the stack at 5000 K, held it at 3200 K for 4.5 ps, cooled it to 1400 K in 9 ps and then to 100 K, and relaxed it. r²SCAN at 500 eV (PAW, Γ point, dipole correction) then relaxed it for up to 12 steps, towards 0.12 eV/Å. Atoms tagged 0 stayed where the potentials put them, and those tagged 2 moved as one body. The undoped stacks' and crystalline oxides' values were calculated beforehand in the DFT code, with the same PAW files. A threshold shift is the vacuum step of a blank, which is the same stack with a layer of HfO₂, less this stack's.", "check_against_measurements": "This method missed its check: for six elements, differences between mean shifts were 0.32 V off, where 0.25 was allowed and predicting no change gives 0.44. That supports a large change's direction, and not its size. The other quantities are unchecked. No measured shift was compared for Ga. No measured shift was compared for In.", "limits": "There is no silicon channel, gate metal or fixed charge, and the layer was put at the interface by hand. The potentials have no explicit long-range electrostatics. PET-MAD's energies favour large dipoles more than r²SCAN's do, so it probably exaggerates differences between layers. The slab's free faces can set its gap. The melt's height is fixed by an assumed volume for each oxide, which the added thickness mostly repeats.", "note": "This is one small glass. Its step scatters from glass to glass by 0.6 to 1.2 V, depending on the layer, so only the mean of many is a prediction. A state's shares are as the DFT code divides it among the atoms, and another division would give other shares.", "zero_of_the_shifts": "The blank only adds HfO₂ to HfO₂, which should shift nothing, yet its vacuum step lies 0.26 ± 0.05 V from that of the stack with no layer, for an unknown cause. So the zero of these shifts is unsure by about that much, and those from the blank were mostly more negative than the measured ones. This layer's mean shift is negative from the blank and positive from the stack with no layer, so the calculation doesn't show which way it moves a threshold.", "threshold_shift_of_all_cells_V": {"mean": -0.091, "standard_error": 0.069, "cells": 128, "mean_from_the_stack_with_no_layer": 0.173}, "r2SCAN": {"vacuum_step_hafnia_less_silica_eV": -0.474, "slab_gap_eV": 3.004, "highest_filled_state_shares": {"Si": 0.0, "O": 0.95, "Hf": 0.01, "Ga": 0.02, "In": 0.02}, "lowest_empty_state_shares": {"Si": 0.42, "O": 0.53, "Hf": 0.01, "Ga": 0.01, "In": 0.03}, "threshold_shift_V": -0.93, "largest_force_left_eV_per_angstrom": 0.116, "dopants": {"Ga": {"effective_coordination_number": 4.1, "oxygen_bond_angstrom": 1.863, "share_of_its_oxygens_on_Si": 0.19, "share_of_its_oxygens_on_Hf": 0.75}, "In": {"effective_coordination_number": 4.4, "oxygen_bond_angstrom": 2.093, "share_of_its_oxygens_on_Si": 0.22, "share_of_its_oxygens_on_Hf": 0.72}}, "Si_O_Si_bridges": 42, "oxygens_on_one_Si": 11, "O_O_bonds": 0}, "structure_from_the_learned_potentials": {"cell_angstrom": [10.5, 10.5, 29.0], "elements": "Si O Si O O Si Si O Si O O O O Si O Si O O O O Si O Si O O Si Si Si O O O O Si O O Si O O O Si O O O Si O Si O O O O O O O Si Si O O O O O O O Si Si Si O Si O O Si O O O Hf O O O Hf Hf O Hf O O O O O O O O O O Hf O O O Hf O O O Hf O O O O O Hf O O O Hf O Hf O Hf Hf O Hf O O O O O Hf Hf O Hf Hf O O O Hf O Hf Hf O O Hf O O O Hf O Hf Hf O Ga O In In In O O O O O Ga O O Ga Ga O In O O", "tags": "00001100011011111111101000011110101011010100110101001100111000000000110012211121221212212221111111212211222122122122121112221111221221122122211111111111111111111111", "positions_angstrom": [[4.75, 7.036, 8.738], [2.42, 5.132, 5.992], [0.911, 1.338, 6.257], [9.968, 1.146, 5.488], [7.655, 0.116, 12.423], [7.596, 5.893, 9.396], [4.015, 5.354, 6.369], [6.361, 6.863, 8.948], [9.177, 10.267, 5.921], [9.474, 8.833, 11.358], [5.279, 1.092, 11.919], [8.077, 5.046, 8.09], [9.181, 9.194, 14.346], [3.979, 0.837, 10.998], [7.225, 4.941, 10.651], [9.238, 7.242, 11.496], [2.928, 4.445, 10.461], [0.072, 6.371, 11.89], [4.433, 0.98, 9.427], [1.005, 9.003, 9.914], [1.701, 4.714, 9.473], [4.184, 5.686, 7.978], [4.288, 8.373, 11.533], [8.884, 2.545, 8.202], [4.571, 6.675, 5.581], [6.017, 2.934, 6.344], [1.333, 4.062, 6.585], [6.846, 1.159, 11.526], [3.619, 7.726, 12.857], [9.238, 4.192, 12.316], [3.518, 9.801, 11.21], [9.097, 10.41, 7.561], [9.29, 8.253, 15.683], [2.568, 8.235, 5.6], [2.906, 1.997, 11.404], [8.727, 3.839, 7.229], [8.088, 7.129, 12.597], [6.99, 1.009, 9.885], [7.56, 3.459, 6.14], [0.143, 4.724, 11.802], [10.188, 4.301, 6.592], [7.348, 2.626, 11.863], [1.618, 2.688, 5.751], [0.97, 7.788, 8.953], [1.53, 6.356, 9.17], [0.012, 9.983, 10.905], [4.386, 8.223, 7.677], [0.157, 1.332, 15.041], [6.209, 0.022, 7.596], [9.852, 0.618, 9.952], [0.701, 8.116, 7.419], [10.209, 9.089, 5.4], [0.305, 4.359, 10.205], [2.855, 3.568, 11.87], [6.171, 10.5, 5.966], [0.667, 1.459, 7.856], [8.875, 6.804, 9.928], [3.999, 3.981, 12.879], [4.087, 7.433, 10.163], [5.818, 1.536, 5.505], [7.659, 10.104, 5.39], [1.819, 3.884, 8.107], [4.148, 8.184, 6.055], [5.887, 1.155, 8.706], [1.2, 8.951, 6.114], [4.926, 4.071, 5.952], [9.696, 1.158, 8.447], [5.078, 9.391, 5.465], [1.402, 4.018, 12.524], [7.633, 4.174, 12.038], [1.77, 10.483, 6.126], [5.759, 2.565, 7.915], [3.857, 2.056, 18.643], [4.326, 2.476, 23.185], [0.325, 9.48, 21.597], [6.858, 4.269, 19.944], [4.771, 2.954, 15.985], [5.628, 9.398, 19.415], [6.991, 7.726, 22.082], [0.212, 7.462, 15.546], [4.328, 5.975, 23.184], [3.182, 0.727, 23.607], [9.422, 0.594, 19.144], [5.624, 7.725, 23.555], [1.598, 4.094, 19.793], [0.327, 5.978, 21.596], [5.576, 9.479, 21.598], [6.904, 5.983, 17.853], [0.372, 4.226, 23.552], [8.101, 2.476, 21.793], [8.104, 5.977, 21.792], [0.252, 6.044, 19.446], [6.689, 7.764, 20.057], [6.884, 2.621, 18.006], [4.759, 7.456, 18.434], [5.747, 6.032, 19.47], [9.26, 9.128, 17.033], [3.796, 9.838, 18.884], [8.432, 4.227, 23.605], [0.098, 2.417, 19.372], [5.573, 2.478, 21.598], [3.184, 7.727, 23.606], [6.488, 9.401, 17.578], [1.604, 7.765, 19.957], [0.322, 2.475, 21.594], [9.577, 2.475, 23.181], [3.181, 4.227, 23.609], [6.424, 0.726, 19.88], [5.623, 4.226, 23.554], [9.58, 9.476, 23.185], [9.505, 2.791, 17.577], [9.576, 5.975, 23.182], [0.375, 0.728, 23.554], [0.732, 5.669, 16.166], [1.74, 4.227, 22.081], [2.854, 9.478, 21.794], [2.785, 3.865, 18.093], [5.576, 5.976, 21.597], [1.79, 6.056, 18.005], [5.779, 8.766, 14.702], [2.536, 4.598, 16.131], [8.434, 0.728, 23.609], [4.328, 9.477, 23.183], [6.99, 0.727, 22.083], [4.441, 4.487, 19.061], [9.511, 2.688, 15.59], [5.82, 7.628, 16.522], [9.534, 4.232, 19.708], [2.851, 2.478, 21.796], [2.854, 5.976, 21.795], [5.554, 2.592, 19.491], [5.624, 0.728, 23.556], [1.74, 0.726, 22.08], [0.074, 9.363, 19.425], [9.606, 7.65, 19.454], [8.102, 9.477, 21.801], [1.742, 7.727, 22.08], [1.394, 0.764, 20.018], [8.433, 7.724, 23.608], [0.374, 7.728, 23.553], [6.99, 4.227, 22.08], [7.764, 4.098, 15.975], [7.229, 8.874, 13.245], [8.195, 4.372, 18.173], [1.518, 2.25, 17.894], [6.48, 2.654, 16.159], [10.31, 4.409, 15.026], [2.753, 8.047, 18.031], [4.174, 4.495, 14.797], [0.721, 10.161, 14.098], [5.859, 8.618, 11.811], [5.583, 5.933, 15.383], [1.4, 9.659, 17.917], [0.775, 0.097, 12.11], [6.909, 4.701, 13.358], [7.338, 5.548, 14.885], [7.767, 1.408, 15.748], [7.931, 7.244, 15.527], [3.793, 8.641, 14.453], [2.522, 0.659, 18.505], [3.806, 7.804, 16.145], [8.106, 0.295, 17.514], [9.803, 5.57, 17.571], [2.594, 9.914, 14.724]]}, "structure_after_r2SCAN": {"cell_angstrom": [10.5, 10.5, 29.0], "elements": "Si O Si O O Si Si O Si O O O O Si O Si O O O O Si O Si O O Si Si Si O O O O Si O O Si O O O Si O O O Si O Si O O O O O O O Si Si O O O O O O O Si Si Si O Si O O Si O O O Hf O O O Hf Hf O Hf O O O O O O O O O O Hf O O O Hf O O O Hf O O O O O Hf O O O Hf O Hf O Hf Hf O Hf O O O O O Hf Hf O Hf Hf O O O Hf O Hf Hf O O Hf O O O Hf O Hf Hf O Ga O In In In O O O O O Ga O O Ga Ga O In O O", "tags": "00001100011011111111101000011110101011010100110101001100111000000000110012211121221212212221111111212211222122122122121112221111221221122122211111111111111111111111", "positions_angstrom": [[4.75, 7.036, 8.738], [2.42, 5.132, 5.992], [0.911, 1.338, 6.257], [9.968, 1.146, 5.488], [7.602, 0.146, 12.408], [7.58, 5.886, 9.38], [4.015, 5.354, 6.369], [6.361, 6.863, 8.948], [9.177, 10.267, 5.921], [9.406, 8.833, 11.327], [5.196, 1.06, 11.889], [8.077, 5.046, 8.09], [9.134, 9.191, 14.235], [3.915, 0.816, 10.937], [7.151, 4.922, 10.594], [9.194, 7.24, 11.468], [2.871, 4.44, 10.448], [0.027, 6.363, 11.866], [4.415, 0.965, 9.383], [0.943, 8.998, 9.909], [1.657, 4.72, 9.458], [4.184, 5.686, 7.978], [4.246, 8.374, 11.482], [8.884, 2.545, 8.202], [4.571, 6.675, 5.581], [6.017, 2.934, 6.344], [1.333, 4.062, 6.585], [6.766, 1.172, 11.527], [3.583, 7.726, 12.804], [9.144, 4.198, 12.246], [3.452, 9.777, 11.121], [9.097, 10.41, 7.561], [9.232, 8.256, 15.574], [2.568, 8.235, 5.6], [2.822, 1.965, 11.308], [8.727, 3.839, 7.229], [8.024, 7.112, 12.537], [6.965, 1.028, 9.896], [7.56, 3.459, 6.14], [0.065, 4.712, 11.756], [10.188, 4.301, 6.592], [7.213, 2.65, 11.882], [1.618, 2.688, 5.751], [0.97, 7.788, 8.953], [1.522, 6.353, 9.148], [-0.04, 9.979, 10.9], [4.386, 8.223, 7.677], [0.102, 1.313, 15.001], [6.209, 0.022, 7.596], [9.822, 0.628, 9.952], [0.701, 8.116, 7.419], [10.209, 9.089, 5.4], [0.24, 4.377, 10.153], [2.772, 3.52, 11.819], [6.171, 10.5, 5.966], [0.667, 1.459, 7.856], [8.853, 6.786, 9.908], [3.922, 3.917, 12.817], [4.049, 7.405, 10.14], [5.818, 1.536, 5.505], [7.659, 10.104, 5.39], [1.819, 3.884, 8.107], [4.148, 8.184, 6.055], [5.887, 1.155, 8.706], [1.2, 8.951, 6.114], [4.926, 4.071, 5.952], [9.696, 1.158, 8.447], [5.078, 9.391, 5.465], [1.307, 3.959, 12.457], [7.535, 4.193, 11.998], [1.77, 10.483, 6.126], [5.759, 2.565, 7.915], [3.789, 2.075, 18.513], [4.259, 2.495, 23.048], [0.258, 9.498, 21.46], [6.797, 4.277, 19.805], [4.716, 2.944, 15.83], [5.566, 9.417, 19.295], [6.925, 7.745, 21.945], [0.159, 7.472, 15.411], [4.261, 5.993, 23.047], [3.116, 0.745, 23.47], [9.368, 0.596, 19.031], [5.558, 7.743, 23.417], [1.529, 4.122, 19.666], [0.261, 5.997, 21.459], [5.509, 9.497, 21.461], [6.85, 5.997, 17.73], [0.306, 4.244, 23.414], [8.035, 2.495, 21.656], [8.037, 5.995, 21.654], [0.184, 6.057, 19.314], [6.622, 7.776, 19.921], [6.803, 2.632, 17.858], [4.694, 7.463, 18.32], [5.684, 6.04, 19.341], [9.215, 9.138, 16.913], [3.739, 9.854, 18.751], [8.365, 4.245, 23.467], [0.036, 2.431, 19.246], [5.506, 2.496, 21.461], [3.117, 7.746, 23.469], [6.443, 9.41, 17.465], [1.549, 7.786, 19.813], [0.256, 2.494, 21.457], [9.51, 2.494, 23.044], [3.114, 4.246, 23.472], [6.366, 0.743, 19.737], [5.556, 4.244, 23.417], [9.513, 9.494, 23.048], [9.427, 2.776, 17.47], [9.51, 5.994, 23.044], [0.309, 0.746, 23.416], [0.674, 5.68, 16.045], [1.674, 4.245, 21.944], [2.787, 9.496, 21.657], [2.718, 3.891, 17.975], [5.509, 5.994, 21.46], [1.725, 6.068, 17.882], [5.735, 8.801, 14.606], [2.488, 4.625, 16.011], [8.367, 0.747, 23.472], [4.261, 9.495, 23.046], [6.924, 0.745, 21.946], [4.383, 4.493, 18.928], [9.45, 2.681, 15.483], [5.766, 7.644, 16.439], [9.46, 4.242, 19.585], [2.784, 2.496, 21.659], [2.788, 5.994, 21.657], [5.486, 2.607, 19.351], [5.557, 0.747, 23.419], [1.673, 0.744, 21.942], [0.026, 9.379, 19.294], [9.556, 7.671, 19.326], [8.036, 9.495, 21.663], [1.676, 7.745, 21.943], [1.346, 0.781, 19.879], [8.367, 7.742, 23.471], [0.308, 7.746, 23.415], [6.923, 4.245, 21.943], [7.704, 4.096, 15.854], [7.186, 8.878, 13.172], [8.127, 4.373, 18.05], [1.451, 2.288, 17.764], [6.418, 2.639, 16.011], [10.262, 4.401, 14.926], [2.689, 8.072, 17.904], [4.126, 4.52, 14.703], [0.679, 10.145, 14.083], [5.814, 8.646, 11.734], [5.519, 5.958, 15.308], [1.339, 9.689, 17.769], [0.731, 0.084, 12.101], [6.793, 4.762, 13.282], [7.27, 5.571, 14.809], [7.716, 1.4, 15.613], [7.873, 7.263, 15.426], [3.769, 8.685, 14.375], [2.467, 0.679, 18.358], [3.753, 7.836, 16.042], [8.054, 0.3, 17.395], [9.746, 5.569, 17.443], [2.598, 9.989, 14.585]]}, "run_times": ["melt and quench of 2 cells with the learned potential PET-MAD, 64 runs (164 atoms): 2,065 to 4,685 s each on 4 vCPUs (AMD EPYC, Intel Xeon).", "r²SCAN relaxation, 128 runs (164 atoms): 97 to 764 s each on 16 vCPUs (AMD EPYC, Intel Xeon).", "HSE06 single point, 4 runs (164 atoms): 404 to 773 s each on 16 vCPUs (AMD EPYC, Intel Xeon)."]}